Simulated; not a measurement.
{"material": "amorphous Si₀.₈Al₀.₂O₁.₉ on monolayer WS₂", "family": "amorphous insulators on monolayer channels", "design": {"channel": "WS2", "host": "Si", "guest": "Al", "share": 0.2, "nitrogen": 0}, "what": "one cell of amorphous Si₀.₈Al₀.₂O₁.₉", "formula": "Al8O76Si32", "method": "Quenched from the melt with the learned potential PET-MAD, which also gave the vibrations, and relaxed with its cell in r²SCAN (our DFT code). The gap with vibrations is from one snapshot, so its difference from the gap at rest is noisy. A gap is at Γ. It passes over one filled level for every 20 anions, and up to as many empty ones that are spread over fewer than ten atoms. The optical permittivity is from r²SCAN in VASP.", "check_against_measurements": {"summary": "This method failed its check, against 20 barriers for holes by photoemission on MoS₂ and WS₂ of one or more layers. A change of insulator was 1.31 eV off (root mean square), where 0.5 was allowed and predicting no change gives 1.28. The values were 1.0 eV off, and the worst, one each of TiO₂ and ZnO, 2.5 eV. Three changes of channel on silica were 0.95 eV off, against 0.57. Six conduction edges by internal photoemission were from 0.4 eV too low to 1.4 eV too high. These figures are from before hydrogen was tethered to the anions in the melt. The channel's gap, which the barrier for electrons subtracts, is unchecked, as are the density, the permittivity and the bonds.", "properties": {}}, "caveats": ["By our own rule, a cell is partly crystallised if its cations' strongest Bragg peak is over half a perfect crystal's. Glassy ones have 0.15 to 0.4 of it, and some lie between.", "The hybrid's gaps of these glasses can miss those of real films by about 2 eV either way. Silica's is 9.9 eV against a measured 8.9 (Afanas'ev and Stesmans, 2000)."], "quench_ps": 13.8, "partly_crystallised": false, "density_g_cm3": 2.328, "optical_permittivity_zz": 2.241, "gap_ev": {"r2scan": 5.43, "hse06": 6.562, "dielectric_dependent_pbe0": 9.377, "dielectric_dependent_pbe0_with_vibrations": 8.817}, "cations": {"Al": {"anions_around": 4.25, "median_bond_angstrom": 1.762}, "Si": {"anions_around": 4.031, "median_bond_angstrom": 1.616}}, "largest_force_left_ev_angstrom": 0.062, "structure_from_learned_potential": {"lattice_angstrom": [[11.901, 0.0, 0.0], [0.0, 11.901, 0.0], [0.0, 0.0, 11.901]], "sites_fractional": [["O", 0.6457, 0.9606, 0.1656], ["O", 0.1907, 0.8535, 0.5572], ["O", 0.7717, 0.6707, 0.6062], ["O", 0.3443, 0.9437, 0.6809], ["Si", 0.0736, 0.1492, 0.9265], ["Si", 0.1062, 0.9256, 0.3055], ["Al", 0.6087, 0.8327, 0.9134], ["Si", 0.8191, 0.6066, 0.3181], ["O", 0.4967, 0.104, 0.0823], ["O", 0.0542, 0.8585, 0.8071], ["O", 0.9916, 0.2959, 0.6576], ["Si", 0.9165, 0.2133, 0.1254], ["O", 0.6092, 0.5036, 0.7035], ["O", 0.288, 0.4257, 0.1771], ["Al", 0.6942, 0.6221, 0.718], ["Si", 0.048, 0.7509, 0.8866], ["Al", 0.9206, 0.2207, 0.5517], ["O", 0.4206, 0.547, 0.0993], ["O", 0.3866, 0.5287, 0.5366], ["Si", 0.3574, 0.9884, 0.3583], ["O", 0.0882, 0.8223, 0.2161], ["Si", 0.0513, 0.1685, 0.3346], ["O", 0.3326, 0.5892, 0.7531], ["Si", 0.7378, 0.0207, 0.8151], ["O", 0.2836, 0.8346, 0.1124], ["O", 0.395, 0.9165, 0.4683], ["Si", 0.4073, 0.4024, 0.4908], ["O", 0.0696, 0.2743, 0.8757], ["O", 0.5251, 0.4825, 0.2726], ["O", 0.636, 0.1663, 0.5108], ["O", 0.7984, 0.1416, 0.1228], ["O", 0.9221, 0.7188, 0.9083], ["O", 0.0165, 0.0706, 0.8335], ["Si", 0.8505, 0.4681, 0.8788], ["O", 0.8213, 0.1523, 0.6372], ["O", 0.9661, 0.562, 0.6289], ["O", 0.3711, 0.2497, 0.9636], ["O", 0.6788, 0.9587, 0.9161], ["O", 0.9569, 0.2258, 0.253], ["Si", 0.1683, 0.7622, 0.1263], ["Si", 0.7604, 0.0414, 0.2077], ["Si", 0.0561, 0.8728, 0.5462], ["O", 0.7315, 0.1, 0.3266], ["Si", 0.2689, 0.6184, 0.8691], ["O", 0.8962, 0.6375, 0.4246], ["O", 0.3057, 0.3194, 0.5454], ["O", 0.7098, 0.4285, 0.1605], ["O", 0.6495, 0.0467, 0.7098], ["Si", 0.6888, 0.2574, 0.8578], ["O", 0.0037, 0.1511, 0.0424], ["Si", 0.3251, 0.8648, 0.5727], ["Si", 0.3226, 0.6195, 0.616], ["Si", 0.3091, 0.1651, 0.8764], ["O", 0.644, 0.3046, 0.3312], ["O", 0.2443, 0.5207, 0.9611], ["O", 0.3523, 0.1186, 0.3879], ["O", 0.7108, 0.766, 0.0286], ["O", 0.8473, 0.9503, 0.775], ["Si", 0.3534, 0.8328, 0.9971], ["Al", 0.7522, 0.8214, 0.1612], ["O", 0.9765, 0.7697, 0.5834], ["Si", 0.283, 0.5358, 0.0937], ["O", 0.6361, 0.2718, 0.7204], ["Si", 0.8375, 0.4572, 0.1257], ["O", 0.0704, 0.0493, 0.2669], ["O", 0.3825, 0.3608, 0.3642], ["O", 0.7658, 0.148, 0.8605], ["O", 0.8991, 0.3433, 0.0845], ["Si", 0.9818, 0.9645, 0.7593], ["O", 0.1612, 0.2466, 0.3359], ["O", 0.7219, 0.5192, 0.3605], ["O", 0.7655, 0.7133, 0.255], ["Si", 0.394, 0.9486, 0.8056], ["Si", 0.6889, 0.1523, 0.6334], ["O", 0.9736, 0.4505, 0.8285], ["O", 0.0335, 0.8954, 0.4154], ["Al", 0.2891, 0.2476, 0.3975], ["O", 0.4818, 0.8768, 0.0434], ["O", 0.111, 0.7652, 0.0038], ["O", 0.2577, 0.2199, 0.7654], ["O", 0.3438, 0.7078, 0.9403], ["Si", 0.6502, 0.432, 0.285], ["Al", 0.7832, 0.6825, 0.924], ["Si", 0.0445, 0.348, 0.7668], ["Al", 0.2901, 0.3389, 0.6945], ["Si", 0.8987, 0.6584, 0.5604], ["Si", 0.4857, 0.232, 0.0327], ["O", 0.3007, 0.9113, 0.9014], ["O", 0.2397, 0.9303, 0.326], ["O", 0.4943, 0.8624, 0.8248], ["O", 0.4277, 0.3736, 0.7353], ["Si", 0.511, 0.9812, 0.1373], ["O", 0.6682, 0.7228, 0.8293], ["O", 0.2031, 0.1137, 0.9469], ["Si", 0.4294, 0.435, 0.1868], ["O", 0.2048, 0.6329, 0.1505], ["O", 0.7939, 0.5702, 0.8149], ["O", 0.771, 0.3611, 0.8749], ["O", 0.1919, 0.6142, 0.5897], ["O", 0.4429, 0.9666, 0.2519], ["Al", 0.0977, 0.563, 0.6853], ["O", 0.5299, 0.3692, 0.5424], ["O", 0.822, 0.2746, 0.4543], ["O", 0.1343, 0.6524, 0.8206], ["O", 0.8377, 0.5293, 0.0051], ["Si", 0.7139, 0.214, 0.4043], ["O", 0.41, 0.0797, 0.8393], ["O", 0.8404, 0.9331, 0.2006], ["Si", 0.5477, 0.3886, 0.6771], ["O", 0.019, 0.9755, 0.6293], ["O", 0.8923, 0.5352, 0.222], ["O", 0.5892, 0.2576, 0.9467], ["O", 0.0104, 0.1506, 0.4612], ["O", 0.3776, 0.7407, 0.5957], ["O", 0.1578, 0.4233, 0.724], ["O", 0.4846, 0.3211, 0.134]]}, "structure_after_r2scan": {"lattice_angstrom": [[11.896, 0.191, 0.056], [0.191, 12.044, -0.338], [0.056, -0.338, 11.614]], "sites_fractional": [["O", 0.6514, 0.9667, 0.1672], ["O", 0.1887, 0.8435, 0.5433], ["O", 0.775, 0.6744, 0.6087], ["O", 0.3332, 0.9346, 0.6843], ["Si", 0.0782, 0.1452, 0.9195], ["Si", 0.0998, 0.9422, 0.3051], ["Al", 0.6106, 0.8289, 0.9126], ["Si", 0.8111, 0.6067, 0.3256], ["O", 0.5025, 0.1062, 0.0812], ["O", 0.0391, 0.8321, 0.8009], ["O", 0.9744, 0.3286, 0.6464], ["Si", 0.9141, 0.2207, 0.1224], ["O", 0.6185, 0.4959, 0.695], ["O", 0.2723, 0.4251, 0.177], ["Al", 0.7012, 0.6129, 0.7142], ["Si", 0.0479, 0.7395, 0.8933], ["Al", 0.9116, 0.2345, 0.5507], ["O", 0.4188, 0.5389, 0.1314], ["O", 0.3982, 0.5311, 0.5234], ["Si", 0.3557, 0.9971, 0.3618], ["O", 0.0921, 0.829, 0.2226], ["Si", 0.0445, 0.1775, 0.3289], ["O", 0.3416, 0.5921, 0.7467], ["Si", 0.7329, 0.0164, 0.8091], ["O", 0.291, 0.8332, 0.1221], ["O", 0.3882, 0.9141, 0.4629], ["Si", 0.4134, 0.4041, 0.4773], ["O", 0.0657, 0.2393, 0.8274], ["O", 0.5079, 0.4786, 0.3099], ["O", 0.6379, 0.1656, 0.503], ["O", 0.8172, 0.1266, 0.1122], ["O", 0.9283, 0.7007, 0.9294], ["O", 0.0144, 0.038, 0.8707], ["Si", 0.8475, 0.4602, 0.8768], ["O", 0.8225, 0.1567, 0.634], ["O", 0.9753, 0.5801, 0.6401], ["O", 0.376, 0.2493, 0.9631], ["O", 0.6748, 0.9547, 0.9087], ["O", 0.9522, 0.2445, 0.2532], ["Si", 0.1743, 0.7665, 0.1292], ["Si", 0.7724, 0.0383, 0.2015], ["Si", 0.0554, 0.8774, 0.5444], ["O", 0.7466, 0.109, 0.3203], ["Si", 0.2811, 0.6164, 0.8707], ["O", 0.9006, 0.6281, 0.426], ["O", 0.3091, 0.3309, 0.5381], ["O", 0.682, 0.4478, 0.1633], ["O", 0.6532, 0.0431, 0.6966], ["Si", 0.6853, 0.2564, 0.8574], ["O", 0.0197, 0.1863, 0.0399], ["Si", 0.3207, 0.8599, 0.5662], ["Si", 0.3284, 0.6195, 0.6083], ["Si", 0.3193, 0.1647, 0.8688], ["O", 0.6465, 0.3089, 0.3238], ["O", 0.2661, 0.5187, 0.9588], ["O", 0.3583, 0.1246, 0.4062], ["O", 0.7127, 0.767, 0.0333], ["O", 0.8458, 0.9469, 0.7676], ["Si", 0.3602, 0.8325, 0.003], ["Al", 0.7533, 0.8176, 0.1706], ["O", 0.9711, 0.7804, 0.5708], ["Si", 0.286, 0.5333, 0.1002], ["O", 0.63, 0.2665, 0.7183], ["Si", 0.8109, 0.4591, 0.1247], ["O", 0.0506, 0.0557, 0.2559], ["O", 0.3708, 0.3561, 0.3492], ["O", 0.7575, 0.1432, 0.8602], ["O", 0.8645, 0.3396, 0.0816], ["Si", 0.981, 0.9502, 0.7697], ["O", 0.1615, 0.2394, 0.3283], ["O", 0.7129, 0.5269, 0.3723], ["O", 0.76, 0.7164, 0.2687], ["Si", 0.3955, 0.9401, 0.8064], ["Si", 0.6904, 0.1491, 0.6272], ["O", 0.9791, 0.4352, 0.8559], ["O", 0.0293, 0.9205, 0.4195], ["Al", 0.2834, 0.2472, 0.3997], ["O", 0.4891, 0.878, 0.0441], ["O", 0.1195, 0.776, 0.0036], ["O", 0.2796, 0.2189, 0.7538], ["O", 0.3545, 0.7068, 0.9433], ["Si", 0.6384, 0.4399, 0.2968], ["Al", 0.7856, 0.6724, 0.9297], ["Si", 0.0423, 0.348, 0.7605], ["Al", 0.297, 0.3409, 0.6927], ["Si", 0.9034, 0.6646, 0.5633], ["Si", 0.4868, 0.2339, 0.039], ["O", 0.3068, 0.9108, 0.91], ["O", 0.2317, 0.9616, 0.3248], ["O", 0.4975, 0.853, 0.8175], ["O", 0.431, 0.3827, 0.7332], ["Si", 0.5173, 0.9879, 0.1379], ["O", 0.6705, 0.7096, 0.8342], ["O", 0.2103, 0.1186, 0.9341], ["Si", 0.411, 0.4252, 0.2162], ["O", 0.2041, 0.6373, 0.1486], ["O", 0.8069, 0.561, 0.8047], ["O", 0.7692, 0.3564, 0.8616], ["O", 0.1987, 0.6048, 0.5839], ["O", 0.4433, 0.9764, 0.2518], ["Al", 0.1087, 0.5605, 0.6847], ["O", 0.5307, 0.361, 0.5326], ["O", 0.8112, 0.2896, 0.4603], ["O", 0.1429, 0.6428, 0.8265], ["O", 0.814, 0.5272, 0.0039], ["Si", 0.7135, 0.2215, 0.4009], ["O", 0.4176, 0.0703, 0.8378], ["O", 0.8458, 0.9244, 0.2009], ["Si", 0.5506, 0.3863, 0.6711], ["O", 0.032, 0.9754, 0.6451], ["O", 0.8771, 0.5303, 0.2212], ["O", 0.5917, 0.2659, 0.9561], ["O", 0.0074, 0.1644, 0.4593], ["O", 0.3774, 0.7382, 0.5852], ["O", 0.1583, 0.4187, 0.7244], ["O", 0.477, 0.3181, 0.1497]]}, "run_times": ["r²SCAN and HSE06 on the channel in our DFT code, 2 runs (3 to 12 atoms): 22 to 28 s each on 16 vCPUs (AMD EPYC, Intel Xeon).", "melt, quench and vibrations of the glass with PET-MAD, 6 runs (116 atoms): 2,184 to 2,346 s each on 4 vCPUs (AMD EPYC).", "r²SCAN relaxation of the glass in our DFT code, 6 runs (116 atoms): 107 to 225 s each on 16 vCPUs (AMD EPYC, Intel Xeon).", "levels of the glass in our DFT code, once with HSE06 and twice with dielectric-dependent PBE0, 6 runs (116 atoms): 189 to 423 s each on 16 vCPUs (AMD EPYC).", "melt and quench of the film with PET-MAD, 16 runs (128 atoms): 1,757 to 4,243 s each on 4 vCPUs (AMD EPYC).", "relaxation of the sheet on the film with PET-MAD and D3, 16 runs (164 atoms): 246 to 964 s each on 4 vCPUs (AMD EPYC, Intel Xeon).", "r²SCAN+rVV10 relaxation of the stack in our DFT code, 16 runs (164 atoms): 51 to 255 s each on 16 vCPUs (AMD EPYC, Intel Xeon)."]}